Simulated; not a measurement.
{"formula": "KNa2Ni2O4", "space_group": "P2_1/c", "property": "magnetic ground state among collinear orders", "method": {"name": "r²SCAN+U (U = 2.4 eV on Ni)", "program": "dft", "known_error": "On oxides and halides with a U in our tests, it told rightly whether a magnet has a net moment or is an antiferromagnet in 158 of 184, missed measured ordered moments by 0.3 μB on average, and gave an order to 10 of 11 that really have none. Its competing phases and elements may have used any of our builds. Put on one zero, their energies agreed within 0.13 meV per atom in nine of ten, but about one magnetic run in fifty ended in another state."}, "notes": ["The moments are spins alone, and a site's is that within a sphere whose radius is about 0.4 of its atom's shortest bond.", "A label such as Ni1 counts that element's sites, in the structure's order.", "In our tests on oxides, the gap in r²SCAN with a U missed measured ones by 0.5 eV on average, and was about as often too wide as too narrow."], "caution": "Some of these results are doubtful; see the notes after them.", "structure": {"cell": {"a": 5.7, "b": 10.695, "c": 9.013, "beta": 114.81}, "sites": [["K", "4e", 0.1737, 0.1105, 0.4574], ["Na", "4e", 0.1127, 0.7007, 0.3753], ["Na", "4e", 0.1144, 0.0792, 0.8946], ["Ni", "4e", 0.4573, 0.5833, 0.6976], ["Ni", "4e", 0.4934, 0.6658, 0.2391], ["O", "4e", 0.2247, 0.7169, 0.6589], ["O", "4e", 0.2364, 0.0509, 0.1786], ["O", "4e", 0.2947, 0.5417, 0.2516], ["O", "4e", 0.3048, 0.2108, 0.7716]], "relaxed_in": "r²SCAN+U (U = 2.4 eV on Ni)", "starting_structure": "a calculated one from the Materials Project"}, "values": {"magnetic_order": "ferromagnetic", "kind_of_order_is_decided_in_this_method": false, "net_moment_μB_per_formula_unit": 1.0, "magnetisation_T": 0.093, "site_moments_μB": {"Ni1": 0.07, "Ni2": 0.73, "O1": -0.03, "O2": -0.03, "O3": 0.1, "O4": 0.1}, "list_of_orders": [{"order": "spins opposed in none of the Ni2–Ni2 pairs at 4.85 Å, none at 5.61 Å and all at 5.70 Å", "energy_meV_per_magnetic_atom": -0.1}, {"order": "spins opposed in all of the Ni2–Ni2 pairs at 4.85 Å, all at 5.61 Å and all at 5.70 Å", "energy_meV_per_magnetic_atom": 0.0}, {"order": "parallel spins", "energy_meV_per_magnetic_atom": 0}, {"order": "spins opposed in all of the Ni2–Ni2 pairs at 4.85 Å, all at 5.61 Å and none at 5.70 Å", "energy_meV_per_magnetic_atom": 0.2}]}, "ground_state": {"method": "r²SCAN+U", "program": "dft", "energy_above_hull_meV_per_atom": 12}, "notes_on_the_results": {"notes": ["By their coarse meshes of k-points, the list's energies can be several meV off.", "The lowest orders that were compared lie within 1 meV per magnetic atom of each other, so in this method the crystal would order only below about 10 K, if at all, unless other pairs of spins couple more strongly.", "The magnetic order is undecided, since the lowest states are too close to rank with confidence. One of them has opposed spins and no net moment, and the values are for another.", "No state is clearly lower than this one, of those found from 19 collinear starts. The list's distances and energies, per magnetic atom, are from rougher runs with fewer k-points, on the structure relaxed from parallel spins. With the full k-points, and relaxed only where that promised a gain, the best other state lies 0.1 meV per magnetic atom lower. That is so slight that parallel spins are shown by convention. In the rougher runs, an opposed order at +1.2 meV per magnetic atom has a gap in r²SCAN+U that is 0.09 eV wider than parallel spins'. The list leaves out further states, from +0.5 up. The atoms that count as magnetic here are half of the Ni.", "The electrons with a U may settle in several states, and this is the lowest that a search found in this cell."]}}